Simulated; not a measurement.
{"formula": "RhIrGa2", "space_group": "P4/mmm", "property": "optical response and colour of a metal", "method": {"name": "r²SCAN", "program": "dft", "known_error": "In our tests on 21 metals, its reflectance near 633 nm missed the measured one by 4 percentage points in the median, but by 19 to 28 in copper, TiN and AuAl₂, and in an earlier test by 38 in VN."}, "notes": ["The spectrum is that of independent particles, without local fields or spin–orbit coupling. The free electrons' damping isn't calculated, but taken as 0.1 eV. The transitions between bands are smeared by 0.1 eV, and their lifetimes, which would smooth peaks and dips, are left out.", "A reflectance is a flat surface's at normal incidence, and the colour is that of its mirror reflection in daylight. They and ε are means over polarisations. The film is free-standing and has that mean ε, and the sunlight is AM1.5G. The sphere is far smaller than the wavelength, and a value for a range is a mean over photon energy.", "The lowest plasmon is taken as the first energy at which ε₁ rises through zero with an ε₂ under 2, or under 5 if that zero is sharp. The strongest peak of energy loss can lie far higher. Over 8 eV ε₁ often grazes zero, so the plasmon can be many eV wide, and another zero could have counted. Its energy hasn't been tested against measurement."], "values": {"unscreened_plasma_energy_of_free_electrons_eV": 5.21, "polarisation_of_plasmon_and_onset": "none, as they are those of the mean ε", "lowest_plasmon_eV": 19.78, "interband_onset_eV": null, "reflectance_percent": {"450 nm": 48, "550 nm": 47, "633 nm": 47, "650 nm": 46}, "permittivity_at_633_nm": {"ε1": 4.6, "ε2": 16}, "interband_ε2": {"0.5 eV": 12, "0.75 eV": 20, "1 eV": 26, "1.25 eV": 24, "1.5 eV": 16, "2 eV": 16, "3 eV": 13, "5 eV": 5.4}, "colour_CIELAB": {"L*": 74, "a*": 0, "b*": -1, "C*": 1}, "sunlight_absorbed_by_an_opaque_piece_percent": 46, "daylight_through_a_10_nm_film_percent": 27, "width_of_hyperbolic_range_eV": 0.0, "absorption_of_a_small_sphere_in_water_um2_per_um3": {"400 to 700 nm": 14, "700 to 1350 nm": 6.9}, "mean_interband_ε2_from_800_to_2500_nm": 21}, "structure": {"cell": {"a": 4.279, "c": 2.993}, "sites": [["Rh", "1a", 0, 0, 0], ["Ir", "1c", 0.5, 0.5, 0], ["Ga", "2e", 0, 0.5, 0.5]], "relaxed_in": "r²SCAN", "starting_structure": "a calculated one from the Alexandria database"}, "ground_state": {"method": "r²SCAN", "program": "dft", "energy_above_hull_meV_per_atom": 4, "magnetic_order": "none"}, "notes_on_the_results": {"notes": ["The mean ε₁ first rises through zero at 1.55 eV, but with an ε₂ of 17 that is too damped to count as a plasmon. The lowest zero that is sharp, or has little loss, is the plasmon at 19.78 eV.", "Up to 8 eV, the mean ε₂ of the transitions between bands has local peaks of 27 at 1.1 eV and 12 at 7.4 eV. It is already over 1 at 0.3 eV, the lowest energy that is looked at, so no onset is given. A clear window, in which it stays under 1 just above the plasmon, is looked for only where the plasmon lies under 5 eV.", "At 633 nm, depending on the polarisation, it reflects 48% across c and 43% along c, a contrast of 5 points.", "Between 0.5 and 5 eV, a small sphere of it in water absorbs with its most prominent peak at 4.88 eV, where its cross-section for each volume is 58 μm² per μm³ and ε is 0.67 + 6.1i. The sphere's plasmon needs ε₁ near −3.5 and a small ε₂.", "From 1.51 eV to 1.59 eV, ε₁ is negative for one polarisation and positive for another. But to count as hyperbolic it has to be larger in size than ε₂ in both, and no such range is 0.05 eV wide. Within that stretch it comes nearest at 1.57 eV, where ε is 1.3 + 18i across c and −0.88 + 14i along c."]}, "run_times": {"this_property": ["r²SCAN single point with independent-particle optics (4 atoms, 980 k-points, 490-point k-mesh for the optics, 60 bands, k·p interpolation between the k-points): 42 s on 4 vCPUs (AMD EPYC)."]}}